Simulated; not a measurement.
{"material": "amorphous Al₇₈Mg₂₂ oxide", "family": "silicate glasses and oxynitrides", "design": {"base": "Al", "second": "Mg", "second_percent": 22, "third": null, "third_percent": 0, "fourth": null, "fourth_percent": 0, "nitrogen": 0}, "nominal_atomic_percent": {"Al": 32.64, "Mg": 9.21, "O": 58.16}, "method": "One cell of this glass, which learned potentials quenched from the melt and DFT then relaxed. One cell's values scatter about the glass's. Springs kept the hot anions from pairing. So fast a quench leaves more disorder than a real glass has, and the composition may really crystallise or unmix. VASP then calculated the cells in r²SCAN+rVV10 at one k-point, without spin. A cell counts as relaxed if no force is over 0.15 eV/Å. A learned potential proposes how the ions follow a strain or a field, and directions in which it slides are pinned. That can leave one cell's modulus a fifth too high. The moduli are Voigt's averages, an upper bound. Neighbours are counted within 1.32 times the cation's usual distance to its three nearest anions, and their means are over the cations. The mean bond length averages each kind of bond's median. The formation energy is from the elements' crystals and molecules, whose runs had their own cutoff and k-meshes, with no correction. The electrons' responses are plain r²SCAN's. The spectrum is of independent electrons on a finer mesh, with the empty bands raised by HSE06's shift. Tauc's line is fitted where α is 30,000 to 200,000 per cm, and no gap is given where it ends well below the cells' lowest transitions. The index is at 633 nm, from ε∞ in a finite field, with that spectrum's dispersion.", "check_against_measurements": {"summary": "Against measurements on dense films and bulk glasses of oxides and oxynitrides, this method's mean error, and its root-mean-square error in a change, were: density 1% low and 5% (45 cases); Young's modulus 18% low and 21% (29 cases); index 1% high and 3% (34 cases); dielectric constant κ 3% low and 37% (76 cases); Tauc gap 13% low and 23% (31 cases, and 1 with no value). Over amorphous materials of all sorts, they were 1% high and 2% for 50 bond lengths, and 1% high and 13% for 53 coordination numbers. No formation energy or thermal conductivity was compared.", "properties": {"density": {"bar": "met", "least_change_taken_as_resolved": "12%"}, "Young's modulus": {"bar": "missed, with an error in a change of 21% (23% among films), against a bar of 11% and 64% for predicting no change", "least_change_taken_as_resolved": "26%"}, "refractive index": {"bar": "missed, with an error in a change of 4.1% among films, against a bar of 3.5% and 19% for predicting no change", "least_change_taken_as_resolved": "7%"}, "dielectric constant κ": {"bar": "missed, with an error in a change of 37% (45% among films), against a bar of 15% and 90% for predicting no change", "least_change_taken_as_resolved": "57%"}, "Tauc gap": {"bar": "missed, with an error in a change of 23%, against a bar of 9% and 39% for predicting no change", "least_change_taken_as_resolved": "26%"}, "mean bond length": {"bar": "missed, with an error in a change of 2.7% among films, against a bar of 2% and 22% for predicting no change", "least_change_taken_as_resolved": "4%"}, "mean coordination number": {"bar": "missed, with an error in a change of 13% (15% among films), against a bar of 10% and 69% for predicting no change", "least_change_taken_as_resolved": "17%"}}}, "atoms_in_the_cell": {"Al": 32, "Mg": 9, "O": 57}, "density_g_per_cm3": 3.05, "youngs_modulus_gpa": 149.861, "mean_coordination": 4.488, "mean_bond_length_angstrom": 1.845, "formation_energy_ev_per_atom": -3.176, "bulk_modulus_gpa": 120.809, "shear_modulus_gpa": 57.94, "failures": [], "structure_from_the_learned_potential": {"cubic_cell_side_angstrom": 10.289, "positions_angstrom": {"Al": [[8.294, 5.235, 5.074], [8.078, 6.38, 9.97], [8.156, 9.166, 0.91], [0.208, 2.449, 3.101], [3.132, 6.512, 1.924], [3.248, 0.106, 5.936], [9.066, 3.894, 1.137], [9.142, 3.999, 8.216], [2.106, 2.671, 0.744], [7.247, 1.649, 8.063], [5.304, 5.716, 4.948], [4.533, 3.033, 8.941], [0.788, 9.718, 2.083], [4.742, 8.222, 4.139], [4.001, 9.264, 1.387], [6.23, 0.304, 2.995], [7.131, 9.686, 5.675], [2.204, 7.946, 10.232], [7.281, 2.987, 2.852], [2.8, 4.34, 3.51], [1.124, 8.677, 7.275], [6.328, 5.113, 7.625], [7.819, 2.27, 5.409], [8.259, 9.093, 8.222], [7.272, 6.314, 2.369], [0.915, 5.601, 6.859], [4.558, 3.561, 1.341], [5.493, 1.095, 0.498], [5.127, 6.155, 10.011], [1.666, 2.727, 8.477], [3.658, 3.276, 6.264], [0.492, 3.285, 5.786]], "Mg": [[3.095, 1.19, 3.426], [0.205, 6.43, 2.446], [9.704, 1.226, 10.003], [8.991, 8.203, 3.804], [5.079, 8.053, 7.262], [2.01, 7.761, 4.505], [0.837, 5.153, 10.189], [3.285, 0.18, 8.845], [10.004, 0.276, 5.953]], "O": [[2.235, 9.297, 1.109], [6.091, 9.34, 4.277], [4.028, 7.921, 2.556], [2.198, 3.915, 9.684], [8.684, 9.618, 4.944], [0.15, 5.363, 8.398], [4.107, 4.372, 4.818], [9.375, 5.683, 0.716], [9.759, 9.094, 7.404], [4.558, 0.337, 2.387], [3.795, 7.192, 0.234], [6.99, 1.536, 3.917], [1.167, 0.968, 2.843], [1.53, 6.663, 0.923], [7.805, 5.265, 8.62], [0.193, 2.686, 7.509], [3.467, 1.752, 5.29], [6.016, 6.531, 3.584], [4.943, 4.404, 10.052], [3.068, 2.895, 2.355], [4.185, 9.765, 7.228], [8.861, 6.235, 3.766], [1.378, 1.496, 9.81], [6.579, 6.487, 0.643], [7.885, 3.111, 7.209], [9.647, 2.048, 5.052], [5.034, 3.862, 7.367], [2.014, 4.178, 6.583], [8.911, 2.457, 2.28], [9.79, 4.83, 5.979], [3.304, 9.354, 4.501], [8.259, 8.133, 9.692], [6.968, 8.677, 7.098], [7.581, 3.764, 4.485], [3.899, 2.17, 0.206], [0.648, 3.587, 1.535], [7.059, 0.985, 6.422], [7.577, 4.547, 2.013], [6.785, 5.631, 5.999], [4.634, 9.894, 10.178], [9.097, 3.149, 9.809], [1.266, 3.468, 4.168], [8.053, 7.956, 2.145], [2.07, 6.034, 3.387], [4.447, 7.163, 5.528], [4.038, 5.057, 2.152], [5.934, 2.513, 1.727], [5.939, 1.891, 9.168], [0.558, 8.349, 3.192], [2.025, 8.692, 8.737], [9.722, 9.968, 1.0], [8.244, 0.458, 8.886], [1.347, 7.197, 6.316], [5.398, 6.463, 8.323], [3.251, 2.181, 7.877], [1.553, 10.13, 6.354], [6.882, 0.053, 1.332]]}}, "structure_relaxed_by_dft": {"cubic_cell_side_angstrom": 10.278, "positions_angstrom": {"Al": [[8.285, 5.234, 5.08], [8.067, 6.375, 9.96], [8.141, 9.153, 0.906], [0.201, 2.439, 3.11], [3.126, 6.498, 1.92], [3.252, 0.113, 5.928], [9.053, 3.892, 1.141], [9.141, 3.995, 8.205], [2.098, 2.663, 0.755], [7.239, 1.651, 8.051], [5.297, 5.713, 4.945], [4.53, 3.022, 8.932], [0.783, 9.704, 2.075], [4.748, 8.199, 4.13], [3.991, 9.248, 1.384], [6.224, 0.309, 2.983], [7.115, 9.685, 5.66], [2.196, 7.928, 10.218], [7.27, 2.988, 2.853], [2.796, 4.331, 3.508], [1.128, 8.668, 7.259], [6.327, 5.107, 7.617], [7.806, 2.271, 5.402], [8.248, 9.078, 8.206], [7.252, 6.313, 2.367], [0.926, 5.598, 6.848], [4.554, 3.553, 1.337], [5.481, 1.089, 0.5], [5.117, 6.144, 9.997], [1.665, 2.725, 8.473], [3.66, 3.274, 6.258], [0.499, 3.283, 5.78]], "Mg": [[3.096, 1.182, 3.424], [0.202, 6.416, 2.455], [9.688, 1.223, 10.002], [8.971, 8.199, 3.809], [5.074, 8.045, 7.256], [2.015, 7.761, 4.487], [0.836, 5.14, 10.19], [3.281, 0.168, 8.829], [9.991, 0.284, 5.958]], "O": [[2.225, 9.28, 1.103], [6.085, 9.331, 4.259], [4.005, 7.911, 2.557], [2.201, 3.908, 9.683], [8.676, 9.63, 4.937], [0.166, 5.345, 8.393], [4.106, 4.368, 4.813], [9.362, 5.684, 0.718], [9.748, 9.063, 7.387], [4.553, 0.339, 2.369], [3.786, 7.173, 0.233], [6.979, 1.536, 3.915], [1.168, 0.967, 2.829], [1.525, 6.65, 0.932], [7.808, 5.266, 8.605], [0.198, 2.675, 7.497], [3.474, 1.756, 5.283], [5.997, 6.549, 3.584], [4.948, 4.392, 10.037], [3.063, 2.891, 2.352], [4.182, 9.755, 7.22], [8.85, 6.23, 3.767], [1.369, 1.497, 9.81], [6.566, 6.475, 0.641], [7.881, 3.112, 7.201], [9.637, 2.053, 5.038], [5.035, 3.853, 7.358], [2.021, 4.172, 6.578], [8.901, 2.456, 2.281], [9.785, 4.826, 5.975], [3.307, 9.353, 4.492], [8.238, 8.126, 9.681], [6.958, 8.671, 7.08], [7.572, 3.766, 4.481], [3.896, 2.164, 0.21], [0.646, 3.601, 1.542], [7.037, 0.992, 6.413], [7.57, 4.548, 2.014], [6.778, 5.635, 5.995], [4.622, 9.877, 10.165], [9.089, 3.148, 9.8], [1.27, 3.458, 4.165], [8.043, 7.944, 2.14], [2.068, 6.021, 3.386], [4.433, 7.156, 5.526], [4.038, 5.046, 2.149], [5.928, 2.506, 1.732], [5.934, 1.883, 9.162], [0.552, 8.339, 3.189], [2.026, 8.673, 8.721], [9.705, 9.951, 0.995], [8.246, 0.46, 8.86], [1.352, 7.194, 6.297], [5.392, 6.453, 8.31], [3.248, 2.177, 7.873], [1.555, 10.133, 6.355], [6.874, 0.053, 1.321]]}}, "run_times": ["melt and quench on the learned potential PET-MAD-S 1.6 (with VASP's single points, to correct its pressure), 6 runs (98 atoms): 5,177 to 6,874 s each on 4 vCPUs (AMD EPYC).", "r²SCAN+rVV10 relaxation in VASP, 6 runs (98 atoms): 170 to 338 s each on 16 vCPUs (AMD EPYC, Intel Xeon).", "r²SCAN response to a field in VASP, 4 runs (98 atoms): 381 to 921 s each on 16 vCPUs (AMD EPYC, Intel Xeon).", "r²SCAN+rVV10 force constants in VASP, 4 runs (98 atoms): 360 to 636 s each on 16 vCPUs (AMD EPYC, Intel Xeon).", "r²SCAN+rVV10 elastic constants in VASP, 6 runs (98 atoms): 518 to 887 s each on 16 vCPUs (AMD EPYC, Intel Xeon).", "HSE06 levels in VASP, 4 runs (98 atoms): 91 to 111 s each on 16 vCPUs (AMD EPYC, Intel Xeon).", "r²SCAN optical spectrum in VASP, 4 runs (98 atoms): 332 to 434 s each on 16 vCPUs (AMD EPYC)."]}